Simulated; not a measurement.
{"material": "amorphous Si₇₅Ti₂₅ oxide", "nominal_atomic_percent": {"O": 66.67, "Si": 25.0, "Ti": 8.33}, "how_its_cells_were_made": "The learned potential PET-MAD-S 1.6 cooled 6 melts of about 100 atoms (starting temperature 3900 to 4300 K) at 85 to 95 K/ps, with its pressure corrected to DFT's, to 45% of their starting temperature, and then to 300 K in a few ps. VASP, in r²SCAN+rVV10 without spin, then relaxed each glass's atoms and volume at 0 K. Springs kept the hot anions from pairing. So fast a quench leaves more disorder than a real glass has, and the composition may really crystallise or unmix.", "cell": "Number 1 of 6. One cell's values scatter about the glass's.", "atoms_in_the_cell": {"O": 66, "Si": 25, "Ti": 8}, "structure": {"method": "A learned potential's quench, last relaxed in r²SCAN+rVV10 by our DFT code.", "cubic_cell_side_angstrom": 11.47, "positions_angstrom": {"O": [[3.49, 10.32, 3.31], [9.18, 8.3, 10.28], [2.84, 4.52, 8.27], [9.77, 4.38, 9.28], [3.77, 10.58, 9.88], [1.71, 4.48, 10.6], [10.2, 2.24, 10.61], [0.63, 10.68, 6.56], [2.56, 6.38, 3.78], [6.11, 9.41, 7.64], [4.05, 8.26, 4.96], [6.34, 4.22, 4.64], [2.37, 0.5, 7.88], [1.56, 8.5, 4.99], [5.4, 1.29, 8.59], [7.14, 7.41, 8.93], [2.85, 4.0, 2.71], [10.63, 9.72, 4.2], [9.86, 11.15, 10.98], [5.01, 0.42, 1.86], [7.64, 5.16, 2.21], [7.82, 2.44, 9.47], [1.32, 2.28, 1.36], [8.64, 2.91, 2.8], [2.89, 1.43, 3.25], [3.29, 10.61, 5.92], [9.54, 0.52, 3.41], [9.62, 6.76, 8.22], [0.02, 11.46, 1.57], [5.9, 6.84, 6.67], [7.16, 1.07, 4.22], [10.69, 0.59, 8.58], [10.28, 4.64, 1.93], [8.01, 10.02, 4.14], [10.7, 4.71, 5.33], [1.67, 4.1, 5.97], [2.26, 7.69, 10.47], [1.0, 2.7, 8.61], [11.26, 6.38, 10.22], [10.72, 6.65, 3.63], [9.48, 7.06, 1.29], [0.43, 5.47, 7.87], [6.05, 1.22, 11.03], [8.7, 9.27, 7.89], [10.76, 7.45, 6.0], [5.59, 10.46, 4.85], [7.44, 11.3, 9.09], [4.89, 5.66, 2.77], [0.72, 2.97, 3.82], [11.38, 9.17, 0.28], [7.57, 11.23, 6.46], [5.86, 2.89, 1.77], [0.44, 6.58, 1.2], [2.53, 6.51, 6.44], [2.59, 11.45, 1.07], [9.4, 9.9, 1.85], [8.49, 3.82, 0.15], [7.53, 4.52, 7.26], [2.26, 9.24, 7.99], [7.57, 0.87, 1.63], [2.97, 6.06, 1.11], [0.83, 0.69, 10.69], [11.31, 2.21, 6.14], [3.18, 2.34, 9.94], [4.54, 7.77, 8.85], [8.54, 6.23, 5.19]], "Si": [[10.11, 6.23, 5.09], [2.2, 3.53, 9.4], [2.71, 7.34, 5.05], [6.1, 1.4, 1.19], [10.73, 0.79, 10.19], [10.64, 5.69, 8.87], [1.87, 5.19, 7.14], [8.76, 4.12, 1.72], [10.6, 6.21, 2.11], [3.52, 0.18, 2.4], [3.31, 5.55, 2.6], [9.4, 10.37, 3.4], [8.66, 7.92, 8.81], [7.06, 11.08, 4.93], [1.21, 0.76, 0.8], [5.91, 7.79, 7.94], [8.23, 1.38, 3.03], [7.44, 10.32, 7.79], [9.03, 3.27, 10.2], [2.18, 10.54, 7.05], [4.12, 9.87, 4.74], [1.94, 2.69, 2.81], [6.74, 1.23, 9.55], [10.51, 10.42, 0.81], [0.32, 3.53, 5.28]], "Ti": [[3.25, 8.81, 9.47], [10.45, 7.66, 11.37], [6.16, 4.38, 2.91], [11.46, 9.05, 5.6], [7.03, 5.42, 6.0], [0.5, 1.33, 7.56], [1.7, 6.17, 11.34], [3.79, 0.79, 9.21]]}}, "density": {"method": "The volume that VASP's r²SCAN+rVV10 gave after the learned potential's quench.", "known_error": "It was 4% from the measured density (root mean square) in 45 oxide glasses and dense films.", "g_per_cm3": 2.36}, "thermal_conductivity": {"method": "Calculated by the harmonic theory of Allen and Feldman, in r²SCAN+rVV10 without spin, by our plane-wave PAW DFT code. That relaxed the cell's atoms again at its volume, to 0.003 eV/Å, and found its force constants by perturbation theory, at 500 eV and Γ. They were interpolated to 4×4×4 wavevectors, with the long-ranged forces of the Born charges. A mode's diffusivity sums its couplings to the others by the heat flux, and we gave that sum's delta function a Gaussian's standard deviation of 1.4 meV, which is four spacings of the lower half of the modes. The modes have Bose–Einstein statistics, and the structure is frozen at every temperature. Anharmonicity, the long free paths of sound waves, any electrons' heat and a film's interfaces are left out.", "known_error": "It usually reads low, and it failed its check on films. For about 55 bulk oxide glasses at room temperature, it gave a median 0.8 of the measured value, and 0.65 to 1.1 for eight in ten. About a quarter of those were measured as diffusivities, which we multiplied by our own heat capacities. For 19 oxide and nitride films the median was 0.8 too, but that range was 0.5 to 1.6, and it predicted the changes between one laboratory's films no better than assuming none. In–Zn and In–Ga–Zn oxides read 0.45 to 0.75, and no oxide of Hf or Zr could be checked. Other temperatures are nearly unchecked, and the cold values can be much lower still, as Si₃N₄'s was at 100 K.", "at_300_k_w_per_m_k": 0.83, "along_x_y_and_z_at_300_k_w_per_m_k": [0.742, 0.893, 0.855], "by_temperature_w_per_m_k": {"100 K": 0.441, "150 K": 0.595, "200 K": 0.699, "250 K": 0.774, "300 K": 0.83, "400 K": 0.908, "500 K": 0.957, "600 K": 0.989}}, "dielectric_response": {"method": "Perturbation theory in r²SCAN+rVV10 by our DFT code, on a shifted 2×2×2 mesh, with the ions' part from the harmonic modes at Γ. One soft mode can dominate that part in a cell.", "known_error": "These weren't themselves checked against measurements. In 356 oxide cells both constants were a median 2% above those of a method in VASP, whose static constant erred by about 25% against measured oxides. That one was 1.6 to 1.8 times too high for five of nine films with much La or Zr, and only 0.4 to 0.6 of the four highest measured constants, those of Nb₂O₅, SrTa₂O₆, LaLuO₃ and a bismuth borate.", "electronic_dielectric_constant": 2.5, "static_dielectric_constant": 5.02, "mean_born_charges_e": {"O": -1.75, "Si": 3.39, "Ti": 3.86}}, "run_times": ["r²SCAN+rVV10 relaxation, perturbation theory with a field and Allen–Feldman sums in our DFT code (99 atoms): 486 s on 16 vCPUs (AMD EPYC)."]}